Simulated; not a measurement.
{"material": "AlN with compensating vacancies on 2.08% of the cation sites and compensating vacancies on 2.08% of the N sites, stress-free", "series": ["Wurtzites with 1 anion vacancy and 1 cation vacancy, in a cell of 48 formula units, stress-free: the host changes", "AlN with n anion vacancies and n cation vacancies, in a cell of 48 formula units, stress-free: the number n changes"], "method": "Plane-wave PAW DFT in our DFT code, with static nuclei, in a neutral periodic cell of 48 formula units, Al47N47. Structures were searched with the learned potential PET-MAD, which also proposed the steps, and relaxed on r²SCAN+rVV10's forces at the k-point (¼, ¼, ¼). Values in r²SCAN, PBEsol and LDA are each relaxed again in that functional, on its own lattice, and HSE06's are single points on the r²SCAN+rVV10 structures. Energies, gaps and charges are taken on four k-points that include Γ, after a search for lower electronic states, which also tries spin in the main method, and in the others if the gap is narrow. A gap is between the last filled and the first empty level there, a defect's included. The smooth cutoff is centred at 570 eV, or 510 eV in HSE06. The cell's size and c/a are free, and it keeps its hexagonal shape. Coordinations are Hoppe's effective ones, with their weighted bond lengths. The dopants' and vacancies' sites aren't searched again in the reversed state, so it can differ in energy. Uniform reversal is a climbing elastic band on which the columns of atoms along c are held in step. The atoms are otherwise free. A barrier is its top over the starting state. That top wasn't tested for a second unstable direction, so a lower way may lie beside it. The polarisation is half the charge that a reversal moves along c, by Berry phases. Those phases, and the images' and the reversed state's energies, are at (¼, ¼, ¼). The steepest slope is the field along c at which the band's own path would run downhill throughout. Nothing is relaxed in a field, so it only estimates the intrinsic coercive field. Real films switch by nuclei and moving walls, at lower fields. The free path holds no atoms, and its barrier depends on the cell's size. It was searched with PET-MAD, on which its way between the saddles rests. The other methods have only the saddle that is highest in the main one.", "known_errors": ["The checks against measurements give mean differences, for r²SCAN+rVV10 unless another method is named. Our marks were set beforehand. A value's is in brackets, and changes between compositions or stresses have to be within 50% of their size, with 80% going the right way.", "The polarisation, against the remanent one of AlScN, AlBN, AlYN, AlGdN, GaScN and ZnMgO films: 7% off on 15 values (mark 10%); the changes are 37% off; 6 of 6 go the right way. This met our marks.", "The steepest slope of a uniform reversal's energy against its polarisation, in stress-free cells, against alloy films' coercive fields: 4.0 times as large on 9 values (mark 50%). This missed our marks. In clamped AlScN it's 6 times. Films switch by nuclei and moving walls.", "That slope's relative changes, against those of coercive fields: the changes are 39% off; 12 of 14 go the right way. This met our marks.", "Barriers have no measured values. Other dopants weren't checked, nor the effects of vacancies.", "VASP's r²SCAN+rVV10 differs by 1% on 6 barriers (of 228 meV per formula unit on average).", "In undoped crystals, on 24 barriers (of 409 meV per formula unit on average), the differences from the RPA are 3% for r²SCAN+rVV10, 4% for r²SCAN, 8% for PBEsol, 4% for LDA and 2% for HSE06.", "The free path is searched twice, the second time harder, and the lower sound one is kept. ", "Our DFT code warns that the Berry phases' mesh is coarse, but 2×2×4 k-points changed 7 polarisations by 0.2% at most.", "Another quasi-random arrangement of the dopants changed 12 uniform barriers by 4% on average, and 19 meV per formula unit at most."], "starting_state": {"r²SCAN+rVV10": {"a_A": 3.115, "c_A": 4.978, "c_over_a": 1.598, "mean_u": 0.388, "least_and_most_buckling_of_a_column_A": [0.07, 0.63], "volume_per_cation_site_A3": 20.92, "by_element": {"Al": {"coordination": 3.9, "bond_A": 1.885, "bader_charge_e": 2.5}, "N": {"coordination": 3.9, "bond_A": 1.885, "bader_charge_e": -2.5}}}, "gap_eV": {"r²SCAN+rVV10": 1.47, "HSE06": 2.27}}, "uniform_reversal": {"by the layered hexagonal structure": {"motion": "Each buckled layer flattens, and buckles the other way.", "barrier_meV_per_formula_unit": {"r²SCAN+rVV10": 172.6, "r²SCAN": 181.5, "PBEsol": 145.7, "LDA": 144.1, "HSE06": 172.0}, "polarisation_uC_per_cm2": {"r²SCAN+rVV10": 126.7, "r²SCAN": 126.5, "PBEsol": 125.5, "LDA": 127.4}, "steepest_slope_as_a_field_there_and_back_MV_per_cm": {"r²SCAN+rVV10": [27.9, 27.9], "r²SCAN": [28.8, 28.8], "PBEsol": [23.9, 23.9], "LDA": [24.3, 24.4]}, "reversed_state's_energy_meV_per_formula_unit": {"r²SCAN+rVV10": -0.1, "r²SCAN": -0.1, "PBEsol": -0.1, "LDA": -0.1}, "r²SCAN+rVV10": {"anions'_mean_travel_against_the_cations_A": 1.134, "effective_charge_of_an_anion_over_that_travel_e": -2.98, "images": {"charge_switched_uC_per_cm2": [0.0, 7.3, 18.2, 34.6, 58.1, 89.0, 127.3, 164.4, 195.1, 218.5, 235.1, 246.1, 253.4], "energy_meV_per_formula_unit": [0.0, 14.5, 53.9, 107.3, 154.3, 172.5, 164.8, 172.7, 154.6, 107.9, 54.1, 14.5, -0.1], "largest_force_left_eV_per_A": 0.07}}, "top": {"r²SCAN+rVV10": {"a_A": 3.267, "c_A": 4.262, "c_over_a": 1.305, "mean_u": 0.5313, "least_and_most_buckling_of_a_column_A": [-0.15, -0.02], "volume_per_cation_site_A3": 19.7, "by_element": {"Al": {"coordination": 4.2, "bond_A": 1.918, "bader_charge_e": 2.52}, "N": {"coordination": 4.2, "bond_A": 1.918, "bader_charge_e": -2.52}}}, "gap_eV": {"r²SCAN+rVV10": 1.61, "HSE06": 2.34}}}}, "lowest_free_path_found": {"search": "PET-MAD relaxed 10 paths, towards 1 reversed state. The one that was kept, by its r²SCAN+rVV10 top, began as the route by the layered hexagonal structure, taken by single columns. It has 22 high summits in PET-MAD, of which r²SCAN+rVV10 refined 1.", "barrier_meV_per_formula_unit": {"r²SCAN+rVV10": 75.5, "r²SCAN": 72.1, "PBEsol": 74.0, "LDA": 77.0, "HSE06": 72.5}, "r²SCAN+rVV10": {"barrier_eV_per_cell": 3.62, "barrier_over_the_lowest_uniform_one": 0.44, "columns_at_the_top": {"under a fifth of the way": 7, "on their way": 2, "over four fifths of the way": 15}}, "top": {"r²SCAN+rVV10": {"a_A": 3.123, "c_A": 5.046, "c_over_a": 1.616, "mean_u": 0.5359, "least_and_most_buckling_of_a_column_A": [-0.68, 0.67], "volume_per_cation_site_A3": 21.31, "by_element": {"Al": {"coordination": 3.9, "bond_A": 1.88, "bader_charge_e": 2.5}, "N": {"coordination": 3.9, "bond_A": 1.88, "bader_charge_e": -2.5}}}, "gap_eV": {"r²SCAN+rVV10": 1.72, "HSE06": 2.55}}}, "changes": {"from": "AlN, stress-free", "the barrier to uniform reversal by the layered hexagonal structure, in meV per formula unit": {"r²SCAN+rVV10": -53.6, "r²SCAN": -53.3, "PBEsol": -48.8, "LDA": -50.0, "HSE06": -51.6, "methods_agree_on_the_sign": "yes"}, "the barrier on the lowest free path found, in meV per formula unit": {"r²SCAN+rVV10": -19.5, "r²SCAN": -19.3, "PBEsol": -18.5, "LDA": -19.0, "HSE06": -19.5, "methods_agree_on_the_sign": "yes"}, "the polarisation that reverses by the layered hexagonal structure, in μC/cm²": {"r²SCAN+rVV10": -8.3, "r²SCAN": -8.2, "PBEsol": -8.3, "LDA": -8.6, "methods_agree_on_the_sign": "yes"}}, "r²SCAN+rVV10_structure_at_the_top_by_the_layered_hexagonal_structure": {"cell_A": [[9.801, 0.0, 0.0], [0.0, 11.317, 0.0], [0.0, 0.0, 8.525]], "fractional_positions": {"Al": "0.9982 0.9976 0.9622; 0.1696 0.2261 0.9724; 0.9952 0.1660 0.2104; 0.1759 0.4215 0.2440; 0.0011 0.0001 0.4640; 0.1661 0.2475 0.4516; 0.0008 0.1692 0.7161; 0.1705 0.4185 0.6976; 0.9796 0.5142 0.9724; 0.1678 0.7553 0.9594; 0.0033 0.6734 0.2122; 0.1683 0.9166 0.2166; 0.9972 0.5008 0.4517; 0.1730 0.7480 0.4666; 0.0028 0.6669 0.7143; 0.1666 0.9172 0.7096; 0.3365 0.9952 0.9614; 0.5051 0.2478 0.9588; 0.3414 0.1652 0.2114; 0.4953 0.4191 0.1897; 0.3341 0.9998 0.4649; 0.5010 0.2553 0.4671; 0.3345 0.1676 0.7149; 0.4943 0.4187 0.7356; 0.5020 0.7513 0.9613; 0.3343 0.6624 0.1891; 0.5009 0.9148 0.2147; 0.3444 0.5057 0.4737; 0.4971 0.7489 0.4646; 0.3336 0.6616 0.7365; 0.5018 0.9155 0.7114; 0.6678 0.0000 0.9629; 0.8304 0.2499 0.9609; 0.6657 0.1668 0.2163; 0.8282 0.4150 0.2105; 0.6671 0.9999 0.4632; 0.8339 0.2515 0.4653; 0.6666 0.1658 0.7097; 0.8352 0.4182 0.7157; 0.6646 0.5012 0.9600; 0.8304 0.7528 0.9614; 0.6661 0.6664 0.2167; 0.8334 0.9167 0.2161; 0.6636 0.4993 0.4659; 0.8336 0.7492 0.4648; 0.6674 0.6673 0.7095; 0.8342 0.9171 0.7102", "N": "0.0004 0.0014 0.2315; 0.1681 0.2563 0.2071; 0.0039 0.1688 0.4796; 0.1586 0.4122 0.4730; 0.0005 0.0025 0.7278; 0.1672 0.2570 0.7522; 0.9952 0.1638 0.9801; 0.0076 0.4985 0.2081; 0.1696 0.7501 0.2317; 0.0015 0.6619 0.4788; 0.1667 0.9170 0.4780; 0.0083 0.4974 0.7514; 0.1634 0.7527 0.7277; 0.9981 0.6750 0.9811; 0.1656 0.9211 0.9813; 0.3347 0.0004 0.2324; 0.5007 0.2520 0.2322; 0.3289 0.1695 0.4791; 0.5039 0.4165 0.4909; 0.3334 0.0003 0.7269; 0.5004 0.2459 0.7271; 0.3401 0.1605 0.9807; 0.5123 0.4086 0.9694; 0.3351 0.5009 0.2424; 0.4991 0.7487 0.2295; 0.3351 0.6693 0.4909; 0.5008 0.9174 0.4792; 0.3281 0.4973 0.7134; 0.5045 0.7509 0.7296; 0.3327 0.6815 0.9695; 0.5035 0.9180 0.9801; 0.6674 0.9999 0.2313; 0.8334 0.2506 0.2322; 0.6681 0.1672 0.4782; 0.8373 0.4193 0.4790; 0.6685 0.0000 0.7279; 0.8340 0.2512 0.7272; 0.6695 0.1644 0.9811; 0.8313 0.4156 0.9808; 0.6653 0.4993 0.2305; 0.8348 0.7504 0.2330; 0.6671 0.6669 0.4772; 0.8349 0.9169 0.4791; 0.6714 0.5023 0.7288; 0.8354 0.7501 0.7263; 0.6691 0.6672 0.9821; 0.8332 0.9169 0.9803"}}, "run_times": ["one route's r²SCAN+rVV10 relaxations and elastic bands in our DFT code, with starts and steps from PET-MAD (94 atoms): 441 s on 8 vCPUs (AMD EPYC).", "a search for paths with PET-MAD, and its r²SCAN+rVV10 saddles in our DFT code, 2 runs (94 atoms): 2,449 to 5,608 s each on 16 vCPUs (Intel Xeon).", "r²SCAN+rVV10 single points in our DFT code, with a search for lower electronic states and Bader charges (94 atoms): 265 s on 8 vCPUs (AMD EPYC).", "the phases, bands and saddle relaxed again in r²SCAN, in our DFT code, with steps from PET-MAD (94 atoms): 1,423 s on 8 vCPUs (Intel Xeon).", "r²SCAN single points in our DFT code, with a search for lower electronic states (94 atoms): 199 s on 8 vCPUs (AMD EPYC 9755).", "the phases, bands and saddle relaxed again in PBEsol, in our DFT code, with steps from PET-MAD (94 atoms): 396 s on 8 vCPUs (AMD EPYC).", "PBEsol single points in our DFT code, with a search for lower electronic states (94 atoms): 99 s on 8 vCPUs (AMD EPYC).", "the phases, bands and saddle relaxed again in LDA, in our DFT code, with steps from PET-MAD (94 atoms): 575 s on 8 vCPUs (Intel Xeon).", "LDA single points in our DFT code, with a search for lower electronic states (94 atoms): 136 s on 8 vCPUs (AMD EPYC).", "HSE06 single points in our DFT code, with a search for lower electronic states (94 atoms): 38 s on one H100.", "r²SCAN+rVV10 single points in our DFT code, with a search for lower electronic states and Berry phases (94 atoms): 161 s on 8 vCPUs (Intel Xeon).", "r²SCAN single points in our DFT code, with a search for lower electronic states and Berry phases (94 atoms): 98 s on 8 vCPUs (AMD EPYC).", "PBEsol single points in our DFT code, with a search for lower electronic states and Berry phases (94 atoms): 97 s on 8 vCPUs (AMD EPYC).", "LDA single points in our DFT code, with a search for lower electronic states and Berry phases (94 atoms): 66 s on 8 vCPUs (AMD EPYC)."]}